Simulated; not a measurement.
{"what": "the O 1s and Si 2p XPS lines at a defect", "defect": "interstitial O", "place": "4.8 Å into the amorphous SiO₂ from interface 1, orthorhombic HfO₂(100) under amorphous SiO₂", "stack": "orthorhombic HfO₂(100) on amorphous SiO₂", "series": ["XPS lines: interstitial O in a stack of orthorhombic HfO₂(100) on amorphous SiO₂, by its depth at interface 1, orthorhombic HfO₂(100) under amorphous SiO₂"], "model": "The clean cell has 261 atoms and is 11.3 × 11.3 Å in the plane. It repeats 13 Å of orthorhombic HfO₂ and 13 Å of amorphous SiO₂, with no vacuum. The periodic stack has 13 Å of orthorhombic HfO₂(100), at its own lattice, and 13 Å of amorphous SiO₂, with two abrupt interfaces and no hydrogen. The crystal's longest axis is normal to the interfaces, so it is polarised along them, and not across them. The glass was melted and quenched between the crystal's faces, with springs to keep the crystal whole, on the learned potential NEP89, and then annealed on the learned potential PET-MAD, while a restraint kept the layers from polarising along the normal. This one was chosen from 8 that r²SCAN relaxed, by their energies, gaps, built-in fields and odd coordinations. r²SCAN aged it by keeping whichever of 210 local disturbances lowered it, and relaxed its atoms and its period. It is one model of many possible local structures.", "method": "XPS binding energies by ΔSCF in VASP 6.6.1, with plane waves to 420 eV and PAW potentials, in the screened hybrid HSE06, the meta-GGA r²SCAN and the GGA PBEsol, each self-consistent. A binding energy is the total energy with one core electron taken from one atom, less the ground state's, with the atoms held. The valence electrons relax about the hole. The hole is spherical and has no spin, and the other core electrons are frozen, so there are no multiplets, spin–orbit splittings, satellites or widths. The structures were relaxed beforehand in our DFT code's HSE06. The runs have the one k-point (¼, ¼, ¼). The electron leaves the cell, and the hole's periodic images are removed by this study's own solution of Komsa and Pasquarello's model, with the layers' calculated optical permittivities. That leaves a lone hole at its nearest interface, with the thick layer on each side going on for ever, and with any layer of under 8.5 Å between them as it is. No layer has free carriers. The defect has the lowest form that a search found near its site, from starts that were built by rule or proposed by learned potentials. It's named as it was built, and its bonds show what it became. Only a few of the added and near atoms have a hole. Most near ones were picked for a bond to an added atom or for the largest change of their potential in our DFT code, so they aren't typical. Each charge has the spin that a search for lower electronic states found in our DFT code, and keeps it with the hole. Of the charges that stayed at the defect, those given are up to three that HSE06 has lowest as the Fermi level crosses the gap of orthorhombic HfO₂, with the one at its top, and the neutral one of a bare O vacancy. None under −4 was tried, and those over +4 only for some impurities and added protons. The defect's own images are removed by that model too, with static permittivities, and its cell is lined up with the clean stack at the far atoms. The PAW files are Hf_sv_GW, O and Si_GW. VASP's warning from BRMIX comes once, as a charged cell's run starts from neutral atoms' densities, and is harmless there. Where mixing didn't settle, a run went on by direct minimisation, and any error from FEXCP is that first try's.", "known_errors": "Against measurements, this study's HSE06 values (r²SCAN's at metals) were off on average by 0.32 eV (28.4%) in 55 shifts of atoms at interfaces or defects (with the right sign in 50 of the 51 of 0.3 eV or more), 0.33 eV (12.1%) in 16 shifts between layers (with the right sign in 16 of the 16 of 0.3 eV or more) and 0.42 eV (42% of a typical shift of 1 eV) in 38 lines counted from another element's or from a metal's Fermi level. Our marks are 25% with nine right signs in ten for each of the first two groups, and 0.5 eV for the third. By those, the first misses. Without GeO₂'s values, whose miss led us to change Ge's PAW file, the first group was 0.29 eV (26.6%) off, and the first misses. 49 more measured values have no calculated one. A measured peak's assignment to a bonding is itself often inferred, and some were measured on another shell, as Ga's and Ge's 3d. Of the shifts in the first two groups, O's 12 were 0.50 eV (32.1%) off; Si's 36 were 0.20 eV (10.8%) off. As a test of the frozen core, HSE06's shifts between gas molecules were set against all-electron ΔSCF in PySCF: O 1s was, on average over 15 shifts, 0.02 eV (1%) off; Si 2p was, on average over 5 shifts, 0.26 eV (12%) too large. In r²SCAN, a cell of twice the area moved six shifts in three clean stacks by up to 0.04 eV (4% of a shift of 1 eV), and a 4 × 4 mesh of k-points by up to 0.01. A shift between two layers includes this model's interface dipole. Its error can only be judged from the band offsets, which have the functional's own error too. In our DFT code's HSE06 its barrier for holes from orthorhombic HfO₂ into amorphous SiO₂, as a mean over its interfaces, is 0.52 eV (52%) under the median of 2 laboratories' measurements. Over this study's defects the size checks average 0.02, 0.03 and 0.07 eV at charges 0, ±1 and ±2 (about 9, 3 and 6% of the initial-state changes), though far-reaching forms have none. At ±3 and ±4, where few have one, the correction for the defect's images averages 0.4 eV (25%). No higher charge has one, so those are the least sure. ", "notes": ["With the defect in charge 0, the added atom has displaced one of the stack's own, which leaves O224 or O140 as the interstitial, and the place and centre given are O224's.", "With the defect in charge −2, the added atom has displaced one of the stack's own, which leaves O224 or O140 as the interstitial, and the place and centre given are O140's; O140 lies 1.9 Å from its own site in the clean stack."], "conventions": "A shift is positive where the binding energy is higher, and counts from a layer's mean line in the clean stack: O 1s from that of the orthorhombic HfO₂ and Si 2p from that of the amorphous SiO₂. A mean line is that of the layer's regular inner atoms, with their mean initial state and the mean screening of up to three of them. A shift's initial-state part is that of the core's Kohn–Sham level in the ground state, and its final-state part is the rest, which comes from how the hole is screened. Each binding energy is calculated as a difference from the same line in a gas, and put on an absolute scale by the measured O 1s at 539.9 eV in H₂O (as given in Huang, J. Chem. Theory Comput., 20, 7990, 2024) and Si 2p at 107.3 eV in SiH₄ (as given in Ozaki, arXiv:1607.05544, 2016). A shift uses no measured value. The valence edge of orthorhombic HfO₂ is its bulk's, at the layer's middle in the clean stack, in each functional's own bands, and a crystal's includes spin–orbit coupling. Its distance from this cell's last filled level is our DFT code's, with r²SCAN's for PBEsol. A measurement from the Fermi level is higher by that level's height over the edge. An IAO charge is an atom's charge in our DFT code's intrinsic atomic orbitals, in HSE06, without the hole. Atoms keep their numbers in the clean stack. A depth counts from the plane that divides two layers, which an interface's own atoms can lie on either side of. Interface 1 is orthorhombic HfO₂(100) under amorphous SiO₂. Interface 2 is orthorhombic HfO₂(100) over amorphous SiO₂. Added atoms follow the last. A change is an atom's binding energy with the defect, less its own in the clean stack. Places in Å count from the defect's centre, with z across the layers. A size check is what a cell of twice the area, relaxed again, would add to a line's initial-state part, going by the potential at that atom in our DFT code's HSE06. The values don't include it.", "mean_lines_of_the_clean_stack": [{"line": "O 1s", "layer": "orthorhombic HfO₂", "inner_atoms": 46, "of_which_a_hole_counts_in_the_mean": 3, "shift_eV": "the zero", "O 1s binding energy from the valence edge of orthorhombic HfO₂, eV": {"HSE06": 527.34, "r²SCAN": 528.09, "PBEsol": 528.5}, "standard_deviation_of_their_initial_state_shifts_in_PBEsol_eV": 0.2, "slope_of_the_layer's_initial_state_shifts_along_z_in_PBEsol_eV_per_nm": 0.03, "part of the line that is screening by the other layers, in the continuum model, eV": 0.05}, {"line": "Si 2p", "layer": "amorphous SiO₂", "inner_atoms": 22, "of_which_a_hole_counts_in_the_mean": 3, "shift_eV": "the zero", "Si 2p binding energy from the valence edge of orthorhombic HfO₂, eV": {"HSE06": 100.07, "r²SCAN": 100.82, "PBEsol": 100.92}, "standard_deviation_of_their_initial_state_shifts_in_PBEsol_eV": 0.18, "slope_of_the_layer's_initial_state_shifts_along_z_in_PBEsol_eV_per_nm": -0.21, "part of the line that is screening by the other layers, in the continuum model, eV": -0.11}, {"line": "O 1s", "layer": "amorphous SiO₂", "inner_atoms": 40, "of_which_a_hole_counts_in_the_mean": 3, "shift_eV": {"HSE06": 1.78, "r²SCAN": 1.85, "PBEsol": 1.77}, "O 1s binding energy from the valence edge of orthorhombic HfO₂, eV": {"HSE06": 529.12, "r²SCAN": 529.94, "PBEsol": 530.27}, "standard_deviation_of_their_initial_state_shifts_in_PBEsol_eV": 0.16, "slope_of_the_layer's_initial_state_shifts_along_z_in_PBEsol_eV_per_nm": -0.21, "part of the line that is screening by the other layers, in the continuum model, eV": -0.1}], "the_same_atoms_in_the_clean_stack": [{"atom": "Si184", "place": "3.4 Å into the amorphous SiO₂ from interface 2", "bonds_angstrom": {"O221": 1.584, "O140": 1.602, "O133": 1.612, "O258": 1.622}, "iao_charge": 1.86, "Si 2p shift, eV": {"HSE06": 0.09, "r²SCAN": 0.07, "PBEsol": 0.08}, "parts_of_PBEsol's_shift_eV": {"initial_state": 0.13, "final_state": -0.05}}, {"atom": "O140", "place": "3.6 Å into the amorphous SiO₂ from interface 2", "bonds_angstrom": {"Si184": 1.602, "Si157": 1.605}, "bond_angles_degrees": [152], "iao_charge": -0.92, "O 1s shift, eV": {"HSE06": 1.89, "r²SCAN": 1.95, "PBEsol": 1.88}, "parts_of_PBEsol's_shift_eV": {"initial_state": 0.17, "final_state": 1.71}}], "with_the_defect": [{"charge": "0", "net_spin_moment_mu_B": 0, "Fermi levels at which our DFT code's HSE06 has it lowest of the charges that stayed at the defect, in eV over the valence edge of orthorhombic HfO₂ where that layer comes nearest, in a gap of 6.03 eV": [0.0, 2.86], "place": "4.8 Å into the amorphous SiO₂ from interface 1", "new_bonds_angstrom": {"Si156–O262": 1.6, "Si185–O262": 1.6, "O194–O224": 1.43}, "broken_bonds_angstrom": {"Si156–O224": 3.05, "Si185–O194": 2.47}, "atoms_with_a_hole": [{"atom": "O262", "which": "added, and now on one of the stack's own sites", "place": "6.1 Å into the amorphous SiO₂ from interface 2", "bonds_angstrom": {"Si185": 1.596, "Si156": 1.604}, "bond_angles_degrees": [136], "iao_charge": -0.9, "O 1s shift, eV": {"HSE06": 2.01, "r²SCAN": 2.08, "PBEsol": 2.01}, "parts_of_PBEsol's_shift_eV": {"initial_state": 0.29, "final_state": 1.72}, "size_check_eV": 0.01}, {"atom": "Si184", "which": "7.1 Å from the defect's centre", "place": "3.4 Å into the amorphous SiO₂ from interface 2", "bonds_angstrom": {"O221": 1.581, "O140": 1.604, "O133": 1.613, "O258": 1.62}, "iao_charge": 1.86, "Si 2p shift, eV": {"HSE06": 0.09, "r²SCAN": 0.08, "PBEsol": 0.08}, "parts_of_PBEsol's_shift_eV": {"initial_state": 0.13, "final_state": -0.05}, "change_eV": {"HSE06": 0.0, "r²SCAN": 0.0, "PBEsol": 0.0}, "parts_of_PBEsol's_change_eV": {"initial_state": 0.0, "final_state": 0.0}, "size_check_eV": 0.0}, {"atom": "O140", "which": "6.3 Å from the defect's centre", "place": "3.6 Å into the amorphous SiO₂ from interface 2", "bonds_angstrom": {"Si184": 1.604, "Si157": 1.607}, "bond_angles_degrees": [151], "iao_charge": -0.92, "O 1s shift, eV": {"HSE06": 1.9, "r²SCAN": 1.96, "PBEsol": 1.89}, "parts_of_PBEsol's_shift_eV": {"initial_state": 0.18, "final_state": 1.71}, "change_eV": {"HSE06": 0.01, "r²SCAN": 0.01, "PBEsol": 0.01}, "parts_of_PBEsol's_change_eV": {"initial_state": 0.02, "final_state": -0.01}, "size_check_eV": 0.01}], "near_atoms_angstrom": {"O224": [0.0, 0.0, 0.0], "O194": [-0.62, -0.08, -1.29], "Si185": [-0.08, -1.52, 0.65], "O262": [0.78, -1.23, 1.97], "Si181": [-2.1, 0.63, -1.15], "O209": [0.56, -2.57, -0.39], "O226": [-2.62, 0.31, 0.33], "O215": [1.25, 1.5, 2.03], "O149": [-1.52, -2.14, 1.06], "Si156": [1.17, 0.08, 2.81], "O255": [-2.11, 2.22, -1.37], "O213": [-2.91, -0.21, -2.27], "Si162": [-0.25, -3.4, -1.51], "O254": [-0.29, -2.49, -2.84], "O237": [2.79, -0.29, -2.58], "Si182": [-2.56, -3.05, 0.21], "O146": [0.14, 0.23, 4.05], "O140": [-4.01, -1.95, 4.5], "Si184": [-4.06, -3.55, 4.69]}, "PBEsol's initial-state changes of the near atoms' lines, with no hole, eV": {"O224 1s": 0.98, "O194 1s": 1.28, "Si185 2p": -0.06, "Si181 2p": -0.08, "O209 1s": 0.13, "O226 1s": 0.17, "O215 1s": -0.04, "O149 1s": 0.17, "Si156 2p": -0.05, "O255 1s": 0.03, "O213 1s": 0.0, "Si162 2p": -0.02, "O254 1s": -0.07, "O237 1s": -0.02, "Si182 2p": 0.0, "O146 1s": -0.07}}, {"charge": "−2", "net_spin_moment_mu_B": 0, "Fermi levels at which our DFT code's HSE06 has it lowest of the charges that stayed at the defect, in eV over the valence edge of orthorhombic HfO₂ where that layer comes nearest, in a gap of 6.03 eV": [2.87, 6.03], "place": "2.3 Å into the amorphous SiO₂ from interface 2", "new_bonds_angstrom": {"O140–Si174": 1.58, "Si157–O262": 1.6, "Si184–O262": 1.66}, "broken_bonds_angstrom": {"O140–Si157": 2.82, "Si174–O223": 2.8}, "atoms_with_a_hole": [{"atom": "O262", "which": "added, and now on one of the stack's own sites", "place": "4.1 Å into the amorphous SiO₂ from interface 2", "bonds_angstrom": {"Si157": 1.599, "Si184": 1.657}, "bond_angles_degrees": [130], "iao_charge": -0.92, "O 1s shift, eV": {"HSE06": 0.01, "r²SCAN": 0.1, "PBEsol": 0.1}, "parts_of_PBEsol's_shift_eV": {"initial_state": -1.47, "final_state": 1.57}, "size_check_eV": -0.07}, {"atom": "Si184", "which": "bonded to the added O", "place": "3.4 Å into the amorphous SiO₂ from interface 2", "bonds_angstrom": {"O262": 1.657, "O133": 1.657, "O221": 1.688, "O258": 1.711, "O140": 1.825}, "iao_charge": 1.77, "Si 2p shift, eV": {"HSE06": -1.65, "r²SCAN": -1.63, "PBEsol": -1.58}, "parts_of_PBEsol's_shift_eV": {"initial_state": -1.3, "final_state": -0.28}, "change_eV": {"HSE06": -1.74, "r²SCAN": -1.7, "PBEsol": -1.66}, "parts_of_PBEsol's_change_eV": {"initial_state": -1.43, "final_state": -0.23}, "size_check_eV": -0.07}, {"atom": "O140", "which": "0.0 Å from the defect's centre", "place": "2.3 Å into the amorphous SiO₂ from interface 2", "bonds_angstrom": {"Si174": 1.584, "Si184": 1.825}, "bond_angles_degrees": [89], "iao_charge": -0.96, "O 1s shift, eV": {"HSE06": -1.32, "r²SCAN": -1.24, "PBEsol": -1.2}, "parts_of_PBEsol's_shift_eV": {"initial_state": -2.37, "final_state": 1.17}, "change_eV": {"HSE06": -3.21, "r²SCAN": -3.2, "PBEsol": -3.08}, "parts_of_PBEsol's_change_eV": {"initial_state": -2.53, "final_state": -0.55}, "size_check_eV": -0.08}], "near_atoms_angstrom": {"O140": [0.0, 0.0, 0.0], "Si174": [0.98, -0.34, 1.2], "Si184": [1.15, -0.84, -1.15], "O258": [2.04, -1.14, 0.28], "O133": [-0.16, -1.66, -1.75], "O262": [1.5, 0.64, -1.82], "O227": [1.25, 0.95, 2.17], "O261": [0.38, -1.32, 2.39], "Si157": [0.63, 1.97, -1.91], "O198": [-2.74, 1.19, -0.58], "O191": [-0.9, 1.71, -2.37], "O247": [0.51, 3.05, -0.68], "O208": [-2.74, -0.77, 1.39], "O136": [-1.28, 1.6, 2.81], "O221": [2.22, -1.77, -2.06], "Si152": [-2.43, 1.35, -2.17], "Si161": [-1.46, -2.47, -2.06]}, "PBEsol's initial-state changes of the near atoms' lines, with no hole, eV": {"O140 1s": -2.53, "Si174 2p": -1.56, "Si184 2p": -1.43, "O258 1s": -2.04, "O133 1s": -1.62, "O227 1s": -0.74, "O261 1s": -0.72, "Si157 2p": -0.91, "O198 1s": -0.58, "O191 1s": -0.73, "O247 1s": -0.62, "O208 1s": -0.44, "O136 1s": -0.46, "O221 1s": -1.9, "Si152 2p": -0.55, "Si161 2p": -1.01}}], "agreement_of_the_functionals_on_the_changes": {"margin": 0.1, "all methods": {"on_each_atom's_sign": {"agree": 2, "disagree": 0, "too_close_to_tell": 2}, "on_each_pair's_order": {"agree": 5, "disagree": 0, "too_close_to_tell": 1}}, "r²SCAN against HSE06": {"on_each_atom's_sign": {"agree": 2, "disagree": 0, "too_close_to_tell": 2}, "on_each_pair's_order": {"agree": 5, "disagree": 0, "too_close_to_tell": 1}, "mean_difference": 0.0125, "mean_absolute_difference_as_percent_of_the_mean_size": 1.0, "mean_absolute_difference_in_changes_between_atoms_as_percent_of_their_mean_size": 1.1}, "PBEsol against HSE06": {"on_each_atom's_sign": {"agree": 2, "disagree": 0, "too_close_to_tell": 2}, "on_each_pair's_order": {"agree": 5, "disagree": 0, "too_close_to_tell": 1}, "mean_difference": 0.0525, "mean_absolute_difference_as_percent_of_the_mean_size": 4.2, "mean_absolute_difference_in_changes_between_atoms_as_percent_of_their_mean_size": 4.1}}, "median minutes for one hole on 32 CPUs, with each functional starting from the last one's orbitals": {"PBEsol": 6.3, "r²SCAN": 6.4, "HSE06": 38.9}, "run_times": ["single points of the ground state in VASP, in PBEsol, then r²SCAN, then HSE06, 3 runs (261 to 262 atoms): 4,098 to 5,325 s each on 32 vCPUs (AMD EPYC, Intel Xeon).", "single points with a core hole in VASP, in PBEsol, then r²SCAN, then HSE06, 17 runs (261 to 262 atoms): 2,222 to 4,190 s each on 32 vCPUs (AMD EPYC, Intel Xeon)."]}